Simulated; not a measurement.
{"formula": "Al7Te10", "space_group": "R32", "property": "infrared spectrum", "method": {"name": "r²SCAN+rVV10, from the harmonic vibrations at Γ and the Born charges, with the response to a field in r²SCAN", "program": "dft", "known_error": "In our tests of r²SCAN on 200 measured infrared and Raman lines of 41 crystals, half of the frequencies were within 1.6% and nine in ten within 7%, soft ones worst, but no intensity was compared with a measurement."}, "notes": ["By symmetry, the optical modes are 16A1, seen in Raman spectra alone; 17A2, seen in infrared spectra alone; and 33E, seen in both Raman and infrared spectra.", "Only a few kinds of bond are examined in naming a mode's motion, so it may also stretch others.", "The lines are at their harmonic, transverse frequencies. Stability away from Γ wasn't calculated. Intensities are areas, averaged over directions and for a mole of the formula as it's written. A relative one has the largest as 100, and is null where symmetry forbids the line. Brackets give the direction of the field that is absorbed. Only the main shares of the kinetic energy are given.", "The values leave out spin–orbit coupling.", "The remaining notes are on the crystal's structure and ground state.", "The gap in r²SCAN+rVV10 is typically 20 to 30% too narrow, by our tests."], "values": {"infrared_active_lines": 50, "strongest_line_cm-1": 258, "its_intensity_km_per_mol": 971, "total_intensity_km_per_mol": 4735, "highest_polar_longitudinal_frequency_cm-1": 378, "lines": [{"frequency_cm-1": 31, "symmetry": "A2 (∥ c)", "relative_intensity": 0, "raman_active": false, "kinetic_energy": "Te 98%"}, {"frequency_cm-1": 37, "symmetry": "E (⊥ c)", "relative_intensity": 0, "raman_active": true, "kinetic_energy": "Te 96%"}, {"frequency_cm-1": 38, "symmetry": "A1", "relative_intensity": null, "raman_active": true, "kinetic_energy": "Te 89%"}, {"frequency_cm-1": 47, "symmetry": "E (⊥ c)", "relative_intensity": 0, "raman_active": true, "kinetic_energy": "Te 91%"}, {"frequency_cm-1": 52, "symmetry": "E (⊥ c)", "relative_intensity": 0, "raman_active": true, "kinetic_energy": "Te 90%"}, {"frequency_cm-1": 54, "symmetry": "A2 (∥ c)", "relative_intensity": 0, "raman_active": false, "kinetic_energy": "Te 90%"}, {"frequency_cm-1": 56, "symmetry": "E (⊥ c)", "relative_intensity": 0, "raman_active": true, "kinetic_energy": "Te 87%"}, {"frequency_cm-1": 58, "symmetry": "A2 (∥ c)", "relative_intensity": 0, "raman_active": false, "kinetic_energy": "Te 87%"}, {"frequency_cm-1": 59, "symmetry": "E (⊥ c)", "relative_intensity": 0, "raman_active": true, "kinetic_energy": "Te 91%"}, {"frequency_cm-1": 59, "symmetry": "A1", "relative_intensity": null, "raman_active": true, "kinetic_energy": "Te 90%"}, {"frequency_cm-1": 59, "symmetry": "A2 (∥ c)", "relative_intensity": 0, "raman_active": false, "kinetic_energy": "Te 91%"}, {"frequency_cm-1": 65, "symmetry": "E (⊥ c)", "relative_intensity": 0, "raman_active": true, "kinetic_energy": "Te 90%"}, {"frequency_cm-1": 67, "symmetry": "A2 (∥ c)", "relative_intensity": 0, "raman_active": false, "kinetic_energy": "Te 90%"}, {"frequency_cm-1": 67, "symmetry": "E (⊥ c)", "relative_intensity": 0, "raman_active": true, "kinetic_energy": "Te 86%"}, {"frequency_cm-1": 71, "symmetry": "E (⊥ c)", "relative_intensity": 0, "raman_active": true, "kinetic_energy": "Te 89%"}, {"frequency_cm-1": 72, "symmetry": "A1", "relative_intensity": null, "raman_active": true, "kinetic_energy": "Te 91%"}, {"frequency_cm-1": 73, "symmetry": "E (⊥ c)", "relative_intensity": 0, "raman_active": true, "kinetic_energy": "Te 88%"}, {"frequency_cm-1": 75, "symmetry": "A1", "relative_intensity": null, "raman_active": true, "kinetic_energy": "Te 90%"}, {"frequency_cm-1": 76, "symmetry": "E (⊥ c)", "relative_intensity": 0, "raman_active": true, "kinetic_energy": "Te 86%"}, {"frequency_cm-1": 79, "symmetry": "A2 (∥ c)", "relative_intensity": 0, "raman_active": false, "kinetic_energy": "Te 88%"}, {"frequency_cm-1": 83, "symmetry": "A2 (∥ c)", "relative_intensity": 0, "raman_active": false, "kinetic_energy": "Te 91%"}, {"frequency_cm-1": 83, "symmetry": "E (⊥ c)", "relative_intensity": 0, "raman_active": true, "kinetic_energy": "Te 87%"}, {"frequency_cm-1": 85, "symmetry": "E (⊥ c)", "relative_intensity": 0, "raman_active": true, "kinetic_energy": "Te 91%"}, {"frequency_cm-1": 87, "symmetry": "E (⊥ c)", "relative_intensity": 0, "raman_active": true, "kinetic_energy": "Te 90%"}, {"frequency_cm-1": 91, "symmetry": "A1", "relative_intensity": null, "raman_active": true, "kinetic_energy": "Te 93%"}, {"frequency_cm-1": 93, "symmetry": "E (⊥ c)", "relative_intensity": 0, "raman_active": true, "kinetic_energy": "Te 86%"}, {"frequency_cm-1": 98, "symmetry": "A2 (∥ c)", "relative_intensity": 0, "raman_active": false, "kinetic_energy": "Te 88%"}, {"frequency_cm-1": 100, "symmetry": "A1", "relative_intensity": null, "raman_active": true, "kinetic_energy": "Te 92%"}, {"frequency_cm-1": 103, "symmetry": "E (⊥ c)", "relative_intensity": 0, "raman_active": true, "kinetic_energy": "Te 91%"}, {"frequency_cm-1": 120, "symmetry": "A1", "relative_intensity": null, "raman_active": true, "kinetic_energy": "Te 96%"}, {"frequency_cm-1": 128, "symmetry": "A2 (∥ c)", "relative_intensity": 0, "raman_active": false, "kinetic_energy": "Te 96%"}, {"frequency_cm-1": 130, "symmetry": "E (⊥ c)", "relative_intensity": 0, "raman_active": true, "kinetic_energy": "Te 99%"}, {"frequency_cm-1": 130, "symmetry": "A1", "relative_intensity": null, "raman_active": true, "kinetic_energy": "Te 99%"}, {"frequency_cm-1": 131, "symmetry": "A2 (∥ c)", "relative_intensity": 0, "raman_active": false, "kinetic_energy": "Te 97%"}, {"frequency_cm-1": 133, "symmetry": "E (⊥ c)", "relative_intensity": 0, "raman_active": true, "kinetic_energy": "Te 99%"}, {"frequency_cm-1": 136, "symmetry": "E (⊥ c)", "relative_intensity": 0, "raman_active": true, "kinetic_energy": "Te 98%"}, {"frequency_cm-1": 142, "symmetry": "E (⊥ c)", "relative_intensity": 0, "raman_active": true, "kinetic_energy": "Te 99%"}, {"frequency_cm-1": 144, "symmetry": "A1", "relative_intensity": null, "raman_active": true, "kinetic_energy": "Te 100%"}, {"frequency_cm-1": 202, "symmetry": "A2 (∥ c)", "relative_intensity": 5, "raman_active": false, "kinetic_energy": "Al 76%, Te 24%"}, {"frequency_cm-1": 246, "symmetry": "E (⊥ c)", "relative_intensity": 2, "raman_active": true, "kinetic_energy": "Al 87%", "motion": "stretches Al–Te"}, {"frequency_cm-1": 251, "symmetry": "E (⊥ c)", "relative_intensity": 52, "raman_active": true, "kinetic_energy": "Al 82%, Te 18%", "motion": "stretches Al–Te"}, {"frequency_cm-1": 254, "symmetry": "A1", "relative_intensity": null, "raman_active": true, "kinetic_energy": "Al 88%", "motion": "stretches Al–Te"}, {"frequency_cm-1": 258, "symmetry": "A2 (∥ c)", "relative_intensity": 100, "raman_active": false, "kinetic_energy": "Al 84%, Te 16%", "motion": "stretches Al–Te"}, {"frequency_cm-1": 260, "symmetry": "E (⊥ c)", "relative_intensity": 46, "raman_active": true, "kinetic_energy": "Al 84%, Te 16%", "motion": "stretches Al–Te"}, {"frequency_cm-1": 263, "symmetry": "A1", "relative_intensity": null, "raman_active": true, "kinetic_energy": "Al 87%", "motion": "stretches Al–Te"}, {"frequency_cm-1": 265, "symmetry": "E (⊥ c)", "relative_intensity": 20, "raman_active": true, "kinetic_energy": "Al 82%, Te 18%", "motion": "stretches Al–Te"}, {"frequency_cm-1": 268, "symmetry": "E (⊥ c)", "relative_intensity": 21, "raman_active": true, "kinetic_energy": "Al 85%, Te 15%", "motion": "stretches Al–Te"}, {"frequency_cm-1": 271, "symmetry": "E (⊥ c)", "relative_intensity": 31, "raman_active": true, "kinetic_energy": "Al 85%, Te 15%", "motion": "stretches Al–Te"}, {"frequency_cm-1": 280, "symmetry": "A2 (∥ c)", "relative_intensity": 23, "raman_active": false, "kinetic_energy": "Al 88%", "motion": "stretches Al–Te"}, {"frequency_cm-1": 282, "symmetry": "E (⊥ c)", "relative_intensity": 19, "raman_active": true, "kinetic_energy": "Al 88%", "motion": "stretches Al–Te"}, {"frequency_cm-1": 289, "symmetry": "A2 (∥ c)", "relative_intensity": 2, "raman_active": false, "kinetic_energy": "Al 87%", "motion": "stretches Al–Te"}, {"frequency_cm-1": 298, "symmetry": "A1", "relative_intensity": null, "raman_active": true, "kinetic_energy": "Al 92%", "motion": "stretches Al–Te"}, {"frequency_cm-1": 299, "symmetry": "E (⊥ c)", "relative_intensity": 0, "raman_active": true, "kinetic_energy": "Al 88%", "motion": "stretches Al–Te"}, {"frequency_cm-1": 305, "symmetry": "A2 (∥ c)", "relative_intensity": 8, "raman_active": false, "kinetic_energy": "Al 91%", "motion": "stretches Al–Te"}, {"frequency_cm-1": 309, "symmetry": "E (⊥ c)", "relative_intensity": 0, "raman_active": true, "kinetic_energy": "Al 91%", "motion": "stretches Al–Te"}, {"frequency_cm-1": 316, "symmetry": "E (⊥ c)", "relative_intensity": 29, "raman_active": true, "kinetic_energy": "Al 92%", "motion": "stretches Al–Te"}, {"frequency_cm-1": 322, "symmetry": "A1", "relative_intensity": null, "raman_active": true, "kinetic_energy": "Al 92%", "motion": "stretches Al–Te"}, {"frequency_cm-1": 328, "symmetry": "A2 (∥ c)", "relative_intensity": 49, "raman_active": false, "kinetic_energy": "Al 89%", "motion": "stretches Al–Te"}, {"frequency_cm-1": 334, "symmetry": "E (⊥ c)", "relative_intensity": 16, "raman_active": true, "kinetic_energy": "Al 90%", "motion": "stretches Al–Te"}, {"frequency_cm-1": 341, "symmetry": "E (⊥ c)", "relative_intensity": 18, "raman_active": true, "kinetic_energy": "Al 89%", "motion": "stretches Al–Te"}, {"frequency_cm-1": 343, "symmetry": "A2 (∥ c)", "relative_intensity": 4, "raman_active": false, "kinetic_energy": "Al 87%", "motion": "stretches Al–Te"}, {"frequency_cm-1": 345, "symmetry": "A1", "relative_intensity": null, "raman_active": true, "kinetic_energy": "Al 92%", "motion": "stretches Al–Te"}, {"frequency_cm-1": 359, "symmetry": "E (⊥ c)", "relative_intensity": 0, "raman_active": true, "kinetic_energy": "Al 90%", "motion": "stretches Al–Te"}, {"frequency_cm-1": 373, "symmetry": "E (⊥ c)", "relative_intensity": 36, "raman_active": true, "kinetic_energy": "Al 91%", "motion": "stretches Al–Te"}, {"frequency_cm-1": 379, "symmetry": "A1", "relative_intensity": null, "raman_active": true, "kinetic_energy": "Al 91%", "motion": "stretches Al–Te"}, {"frequency_cm-1": 399, "symmetry": "A1", "relative_intensity": null, "raman_active": true, "kinetic_energy": "Al 99%"}]}, "structure": {"cell": {"a": 14.497, "c": 18.019}, "sites": [["Al", "6c", 0, 0, 0.0717], ["Al", "18f", 0.0048, 0.5905, 0.7487], ["Al", "18f", 0.0783, 0.8847, 0.2698], ["Te", "6c", 0, 0, 0.3294], ["Te", "9d", 0.4152, 0, 0], ["Te", "9e", 0.8255, 0, 0.5], ["Te", "18f", 0.0319, 0.5647, 0.3938], ["Te", "18f", 0.0574, 0.1919, 0.1289]], "relaxed_in": "r²SCAN+rVV10", "starting_structure": "a calculated one from the Materials Project"}, "ground_state": {"method": "r²SCAN+rVV10", "program": "dft", "energy_above_hull_meV_per_atom": 0, "magnetic_order": "none"}, "notes_on_the_results": {"notes": ["The Born charges, as means over directions and each element's atoms, are 2.23 for Al and −1.56 for Te. A line's dipole needn't follow from the mean Born charges, since their principal values run from 1.40 to 3.01 for Al and from −2.96 to −0.73 for Te."]}, "run_times": {"this_property": ["r²SCAN+rVV10 finite-difference Γ-point phonons with their ground state (34 atoms, 3×3×3 k-mesh): 27 s on one H100 GPU.", "r²SCAN DFPT permittivity and Born charges with their ground state (34 atoms, 3×3×3 k-mesh, further k-points of its own for the field's response): 96 s on 16 vCPUs (AMD EPYC).", "Together these used 26 vCPU-minutes and 27 s of an H100."]}}